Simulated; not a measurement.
{"formula": "Sr2FeTeO6", "space_group": "P-1", "property": "magnetic ordering temperature, exchange couplings and magnons", "method": {"name": "r²SCAN+U (U = 2.5 eV on Fe) fit to collinear orders' energies, with a classical Monte Carlo", "program": "The DFT code and UppASD 6.0.2", "known_error": "On oxides and fluorides with a U it was mostly too low, and came within a quarter of the measured ordering temperature for 7 of 9 in our first test but only 1 of 11 in a second, where it gave 0.1 to 2 times the measured one, and it was far too high for a ferromagnetic iodide."}, "notes": ["The couplings are from the energies of collinear orders, with the relaxed crystal held. 21 runs were made, in cells of up to 40 atoms. The k-meshes have 16 to 36 points.", "The magnons are from linear spin-wave theory without anisotropy.", "The Curie–Weiss temperature is much rougher than an ordering temperature, and can have the wrong sign where couplings compete.", "A coupling's neighbours are the number of such pairs that an atom of its first site has, on average.", "With the same couplings, quantum spins S would have mean-field and Curie–Weiss temperatures (S + 1)/S times as large as these classical ones.", "With a U the couplings and magnons may still be too strong. Classical spins order too low, which can hide that in the temperature.", "The values leave out spin–orbit coupling.", "The remaining notes are on the crystal's structure and ground state.", "In our tests on oxides, the gap in r²SCAN with a U missed measured ones by 0.5 eV on average, and was about as often too wide as too narrow.", "r²SCAN+U can choose the wrong magnetic order, or give one to a crystal that really has none.", "With a U, an order of the d orbitals can distort a crystal far more than it really does."], "values": {"neel_temperature_K": 53, "mean_field_temperature_K": 72, "curie_weiss_temperature_K": -97, "model_keeps_the_order": true, "magnon_bandwidth_meV": 11, "fastest_magnon_speed_km_per_s": 6.8, "slowest_magnon_speed_km_per_s": 3.7, "mean_spins_with_what_they_induce_μB": {"Fe": 4.0}, "chief_couplings": [{"pair": "Fe–Fe", "distance_Å": 5.63, "neighbours": 6, "spins": "opposed", "J_meV": -2.84}, {"pair": "Fe–Fe", "distance_Å": 5.69, "neighbours": 2, "spins": "opposed", "J_meV": -2.44}, {"pair": "Fe–Fe", "distance_Å": 5.69, "neighbours": 4, "spins": "parallel", "J_meV": -1.09}, {"pair": "Fe–Fe", "distance_Å": 7.89, "neighbours": 2, "spins": "parallel", "J_meV": 0.24}, {"pair": "Fe–Fe", "distance_Å": 8.04, "neighbours": 2, "spins": "parallel", "J_meV": 0.34}]}, "structure": {"cell": {"a": 5.616, "b": 5.631, "c": 5.638, "alpha": 91.07, "beta": 119.08, "gamma": 119.17}, "sites": [["Sr", "2i", 0.4926, 0.2453, 0.7454], ["Fe", "1a", 0, 0, 0], ["Te", "1g", 0, 0.5, 0.5], ["O", "2i", 0.0039, 0.2304, 0.2858], ["O", "2i", 0.0746, 0.3272, 0.7965], ["O", "2i", 0.47, 0.7722, 0.6949]], "relaxed_in": "r²SCAN+U (U = 2.5 eV on Fe)", "starting_structure": "a calculated one from the Alexandria database"}, "ground_state": {"method": "r²SCAN+U", "program": "dft", "energy_above_hull_meV_per_atom": 18, "magnetic_order": "antiferromagnetic"}, "notes_on_the_results": {"notes": ["They are fitted to E = −Σ J e·e over pairs of unit vectors, so a positive J favours parallel spins. There are 8 couplings, out to 8.0 Å, which take in those of longer bonds. The fit misses the energies by 0.10 meV per spin, where those energies span 22 meV per spin.", "All of one atom's couplings add up to: Fe +18.7 meV. In such a sum each counts as positive where it favours this order. In the model, parallel spins lie 22 meV per spin above this order, with the structure held.", "In the model this order is stable against every small turn, so no spiral, canting or other order lies lower.", "The remaining notes are on the crystal's structure and ground state.", "The crystal's relaxation began in space group C2/m with 10 atoms in the primitive cell, and didn't keep that symmetry."]}, "run_times": {"this_property": ["r²SCAN+U single point, 21 runs (spin-polarised): from 9 s (20 atoms, 36 k-points) to 34 s (40 atoms, 16 k-points) on 16 vCPUs (AMD EPYC), summing to 7.4 min.", "UppASD, classical Heisenberg Monte Carlo temperature scan with the model's ground state and spin waves (2 spins and 16 couplings per cell, supercells of some thousands of spins): 17 s on 16 vCPUs (AMD EPYC).", "Together these used 2.1 vCPU-hours."]}}